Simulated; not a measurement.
{"formula": "Mg2PtZn3", "space_group": "R-3m", "property": "electric field gradients and quadrupole couplings", "method": {"name": "r²SCAN", "program": "dft", "known_error": "These runs use's own PAW data, which differ from the ground state's."}, "notes": ["The gradients are for atoms at rest. Vzz is the tensor's principal value of largest size. A coupling is the size of eQVzz/h, for the isotope's tabulated quadrupole moment Q (Stone, IAEA, INDC(NDS)-0833, 2021).", "Spin–orbit coupling is left out, which can move the gradients at and beside Pt. In our tests it moved some heavy elements' by next to nothing, and Bi's in Bi₂Se₃ by over half.", "We haven't compared a gradient at Pt with measurement, so the known error doesn't cover it."], "caution": "Some of these results are doubtful; see the notes after them.", "structure": {"cell": {"a": 5.077, "c": 12.81}, "sites": [["Mg", "6c", 0, 0, 0.3712], ["Pt", "3a", 0, 0, 0], ["Zn", "9d", 0.5, 0, 0.5]], "relaxed_in": "r²SCAN", "starting_structure": "a calculated one from the Alexandria database"}, "values": {"sites": {"Mg": {"Vzz_1e21_V_per_m2": 0.35, "asymmetry": 0.01, "isotope": "25Mg", "quadrupole_coupling_size_MHz": 1.67, "highest_NQR_line_MHz": 0.501}, "Pt": {"Vzz_1e21_V_per_m2": -7.42, "asymmetry": 0.01, "Vzz_axis": "along c"}, "Zn": {"Vzz_1e21_V_per_m2": -7.46, "asymmetry": 0.28, "isotope": "67Zn", "quadrupole_coupling_size_MHz": 22.0, "highest_NQR_line_MHz": 6.5}}}, "ground_state": {"method": "r²SCAN", "program": "dft", "energy_above_hull_meV_per_atom": 0, "magnetic_order": "none"}, "notes_on_the_results": {"notes": ["At Pt, a coarser mesh of k-points changes the gradient by 10%.", "By Löwdin's projections in the DFT code, Pt's d orbitals hold 9.40 electrons, and dxy + dx²−y² − (dxz + dyz)/2 − dz² is +0.08, with z along the axis of Vzz. These counts move charge from anions to cations, so they compare only between sites with like neighbours, and to about 0.03 electron. A positive imbalance makes Vzz more positive, but uneven p orbitals, which aren't counted, often outweigh it.", "The gradient at Pt is what is left of large parts that cancel.", "At Mg and Zn, a coarser mesh of k-points may change the gradient by up to a quarter, or by 0.04 × 10²¹ V/m² where it is small.", "The remaining notes are on the crystal's structure and ground state.", "The crystal's relaxation began in space group C2/m with 6 atoms in the primitive cell, and ended within 0.03 Å of the higher symmetry of space group R-3m."]}, "run_times": {"this_property": ["r²SCAN single point with electric field gradients (6 atoms, 16×16×16 k-mesh): 2.6 min on 4 vCPUs (Intel Xeon).", "r²SCAN single point with electric field gradients on a coarser k-mesh as a check (6 atoms, 2,000 k-points): 54 s on 4 vCPUs (Intel Xeon).", "r²SCAN single point (6 atoms, 945 k-points): 41 s on 4 vCPUs (AMD EPYC).", "Together these used 17 vCPU-minutes."]}}